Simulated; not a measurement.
{"formula": "MnRh4CuAl2", "space_group": "P4/mmm", "property": "Bader charges", "method": {"name": "r²SCAN, with Bader's analysis of the density", "program": "our DFT code", "known_error": "In our tests on over 100 crystals, our DFT code's and VASP's mean charges of an element differed by 0.01 e in the median, and by about 0.3 e at most, in perchlorates, where our DFT code's match a calculation with all the electrons."}, "notes": ["A Bader charge is not an oxidation state: in a salt it's usually smaller, and in an alloy it also counts how the atoms share the space.", "Our own script averages the atoms' charges, and gives any maximum of the density on a bond between two like atoms of a non-metal or metalloid to those atoms.", "Electrons between the atoms, as in an electride, count as an atom's unless the density has a maximum there.", "The remaining notes are on the crystal's structure and ground state.", "r²SCAN can give a metal moments that are too large, or that the real one lacks, and can choose the wrong order."], "values": {"mean_charges_e": {"Mn": 0.87, "Rh": -1.25, "Cu": 0.18, "Al": 1.98}, "mean_basin_volumes_Å3": {"Mn": 9.8, "Rh": 18.7, "Cu": 10.5, "Al": 5.5}}, "structure": {"cell": {"a": 4.214, "c": 5.961}, "sites": [["Mn", "1a", 0, 0, 0], ["Rh", "4i", 0, 0.5, 0.252], ["Cu", "1d", 0.5, 0.5, 0.5], ["Al", "1b", 0, 0, 0.5], ["Al", "1c", 0.5, 0.5, 0]], "relaxed_in": "r²SCAN", "starting_structure": "a calculated one from the Open Quantum Materials Database"}, "ground_state": {"method": "r²SCAN", "program": "our DFT code", "energy_above_hull_meV_per_atom": 10, "magnetic_order": "antiferromagnetic"}, "run_times": {"this_property": ["Our DFT code, r²SCAN single point with Bader charges (16 atoms, 432 k-points, spin-polarised): 49 s on 16 vCPUs (AMD EPYC)."]}}